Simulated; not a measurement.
{"material": "amorphous Si₆₄N₃₆ at 2.818 g/cm³", "nominal_atomic_percent": {"N": 36.0, "Si": 64.0}, "how_its_cells_were_made": "Learned potentials (NEPs) cooled 6 melts of about 100 atoms (starting temperature 3100 to 3600 K) at 5.4 to 24 K/ps, at the stated density. Of several coolings of each, the amorphous one of lowest energy was annealed by the learned potential PET-MAD. The amorphous ones were 6 from NEP89. VASP, in r²SCAN+rVV10 without spin, then relaxed each glass's atoms at 0 K. Springs hindered gas molecules from forming while it was hot. The density is an input. So fast a quench leaves far more dangling bonds than a real film has, and the composition may really crystallise or unmix.", "cells": 6, "density": {"method": "It's an input.", "g_per_cm3": 2.82}, "pressure": {"method": "The static pressure at that density, in r²SCAN+rVV10 by our DFT code.", "known_error": "It was within 1.5 GPa of VASP's in 19 films. It depends on the quench, and isn't a prediction of a deposited film's stress.", "gpa": 2.4}, "thermal_conductivity": {"method": "Calculated by the harmonic theory of Allen and Feldman, in r²SCAN+rVV10 without spin, by our plane-wave PAW DFT code. That relaxed each cell's atoms again at its volume, to 0.003 eV/Å, and found its force constants by perturbation theory, at 500 eV and the k-point (¼, ¼, ¼). They were interpolated to 4×4×4 wavevectors, with the long-ranged forces of the Born charges. Those forces are left out in cells 1, 3, 4, 5 and 6, and the levels there are smeared by 0.05 eV. A mode's diffusivity sums its couplings to the others by the heat flux, and we gave that sum's delta function a Gaussian's standard deviation of 1.4 to 1.5 meV, which is four spacings of the lower half of the modes. The modes have Bose–Einstein statistics, and the structure is frozen at every temperature. Anharmonicity, the long free paths of sound waves, any electrons' heat and a film's interfaces are left out.", "known_error": "It failed its check, and can read far too low. For 17 films of silicon nitride, silicon and carbon at room temperature, it gave a median 0.7 of the measured value, and 0.4 to 1.0 for eight in ten. It told them apart no better than one constant does. Hydrogenated silicon came out at a third of the measured value, and a bulk diamond-like carbon at under a tenth. Three carbon films read 0.8 to 1.5 at room temperature, and 0.4 to 0.9 at 100 K.", "numerical_tests": "In tests on ten networks' cells, more k-points moved the value at 300 K by 1% or less, and the Born charges' forces by up to 3%. Twice the atoms raised silicon's by 11%. VASP's force constants, with our own sum, agreed within about 1% in one cell.", "cautions": ["Some of these results are doubtful; see the notes after them."], "at_300_k_w_per_m_k": 1.0, "its_standard_error_over_the_cells": 0.02, "by_cell_at_300_k_w_per_m_k": {"1": 0.963, "2": 1.02, "3": 1.04, "4": 0.947, "5": 1.01, "6": 1.02}, "thermal_diffusivity_at_300_k_mm2_per_s": 0.505, "by_temperature_w_per_m_k": {"100 K": 0.459, "150 K": 0.682, "200 K": 0.832, "250 K": 0.933, "300 K": 1.0, "400 K": 1.08, "500 K": 1.13, "600 K": 1.16}, "notes_on_the_results": {"cautions": ["In every cell, halving or doubling the Gaussian changes the value at 100 K by 13 to 18%.", "Cell 1: Its response to a field was very uneven, or off by over 10% by the program's estimate, so it was run again without the field.", "Cell 4: Its response to a field was very uneven, or off by over 10% by the program's estimate, so it was run again without the field.", "Cell 6: Its response to a field was very uneven, or off by over 10% by the program's estimate, so it was run again without the field."]}}, "minimum_thermal_conductivity": {"method": "Cahill and Pohl's formula, for comparison, with the speeds of sound from Voigt's averages of VASP's r²SCAN+rVV10 elastic constants. For those a learned potential proposed how the ions follow a strain.", "known_error": "For 17 films, the value at 300 K was a median 0.75 of the measured one, and 0.55 to 1.5 for eight in ten. It told them apart no better than one constant does.", "longitudinal_and_transverse_speeds_km_per_s": [9.05, 5.12], "at_300_k_w_per_m_k": 1.4, "at_high_temperature_w_per_m_k": 1.9}, "thermodynamics": {"method": "Our harmonic sums over the same r²SCAN+rVV10 modes of our DFT code, at constant volume.", "known_error": "They weren't checked against measurements. They leave out anharmonicity, expansion, the glass transition and the configurational entropy.", "heat_capacity_j_per_g_k": {"100 K": 0.213, "150 K": 0.373, "200 K": 0.508, "250 K": 0.617, "300 K": 0.703, "400 K": 0.824, "500 K": 0.899, "600 K": 0.947}, "vibrational_entropy_at_300_k_j_per_k_and_mole_of_atoms": 13.7, "zero_point_energy_mev_per_atom": 90.7}, "vibrations": {"method": "Our sums over the same harmonic r²SCAN+rVV10 modes and Allen–Feldman diffusivities of our DFT code, with the cells pooled. A participation ratio is 1 where all atoms share a mode's energy equally.", "known_error": "They weren't checked against measurements. In four cells of various glasses, VASP's wavenumbers agreed within about 5 cm⁻¹ (root mean square). So small a cell describes the lowest band poorly, and overstates a localised mode's participation ratio.", "columns": ["per cent of the modes", "their mean diffusivity in mm²/s", "per cent of the conductivity at 300 K", "their mean participation ratio at Γ", "per cent of the infrared intensity at Γ, by the Born charges of cell 2"], "by_wavenumber_per_cm": {"0 to 100": [1.8, 1.982, 11.0, 0.18, 0.1], "100 to 200": [13.0, 0.716, 27.2, 0.4, 0.7], "200 to 300": [13.9, 0.664, 25.0, 0.5, 0.9], "300 to 400": [15.6, 0.514, 19.5, 0.48, 2.7], "400 to 500": [15.5, 0.311, 10.2, 0.41, 6.9], "500 to 600": [9.9, 0.226, 4.0, 0.29, 5.4], "600 to 700": [6.3, 0.176, 1.7, 0.25, 5.1], "700 to 800": [4.1, 0.04, 0.2, 0.08, 14.4], "800 to 900": [9.4, 0.086, 0.7, 0.14, 49.1], "900 to 1000": [7.3, 0.097, 0.5, 0.15, 10.6], "1000 to 1100": [2.7, 0.078, 0.1, 0.09, 3.7], "1100 to 1200": [0.4, 0.015, 0.0, 0.03, 0.3]}}, "run_times": ["r²SCAN+rVV10 relaxation, perturbation theory with a field and Allen–Feldman sums in our DFT code, 4 runs (100 atoms): 667 to 820 s each on 16 vCPUs (AMD EPYC).", "r²SCAN+rVV10 relaxation, perturbation theory and Allen–Feldman sums in our DFT code, 5 runs (100 atoms): 341 to 560 s each on 16 vCPUs (AMD EPYC)."]}